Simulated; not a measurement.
{"title": "On GaN(0001), with three Cl for every four top Ga atoms, one Ga atom takes 2 tfac in exchange for the surface's halide", "sort": "ligand exchange", "process": "A model of a step in thermal atomic layer etching. Materials and reagents are varied systematically, so this pair needn't be a known or workable etch.", "surface": "GaN(0001), with three Cl for every four top Ga atoms. The reacting atom is one of the top Ga atoms, chosen for its bonds to Cl. It starts with 3 N and 2 Cl as neighbours, of which no Cl is terminal.", "notation": "Each energy is that of its equation's right side less the left, so it's negative where energy is released. What isn't in square brackets is a gas. tfac is trifluoroacetylacetonate.", "series": [{"series": "On chlorides, heavier halides and chlorinated surfaces, a metal atom takes 2 tfac in exchange for the surface's halide", "what_changes": "the surface", "here": "GaN(0001), with three Cl for every four top Ga atoms"}, {"series": "On GaN(0001), with three Cl for every four top Ga atoms, one Ga atom takes 2 of an anionic ligand in exchange for the surface's halide", "what_changes": "the ligand", "here": "tfac"}, {"series": "On GaN(0001), with three Cl for every four top Ga atoms, one Ga atom takes one tfac after another", "what_changes": "their number", "here": 2}], "method": {"slab": "The slab was cut from the bulk crystal, with 4 bilayers, and H on three in four of the back's N atoms, which fills its bands. The lowest 2 bilayers and those H are held. For this record DFT relaxed all but the 57 held atoms of the slab's 114 (Ga₄₈N₄₈H₉Cl₉), in a periodic cell of 11.01 by 11.01 Å at 120° (1.05 nm²) that is 32.5 Å high.", "dft": "Plane-wave PAW DFT in our DFT code, with a cutoff of 570 eV (around which the plane waves fade out), a 2×2 mesh of k-points shifted from Γ by 0.5 and 0.5 of a step, Gaussian smearing of 0.02 eV and a dipole correction. Each gas is one molecule in a box, at the same cutoff. Structures were converged on r²SCAN+rVV10's own forces, to 0.03 eV/Å unless a doubt says otherwise, by our optimiser, in which a learned potential only chooses the next point. Each energy is then a single point with a search for lower electronic states, magnetic ones included. The values in HSE06-D3(BJ), rev-vdW-DF2, RPBE and ωB97M-V are such single points on r²SCAN+rVV10's structures, and not those methods' own minima or saddles. RPBE has no dispersion term, so can put a state that dispersion binds, as it does a large adsorbed molecule, far too high.", "search": "Each changed surface was searched with the potential PET-MAD-S 1.6, learned from r²SCAN without spin, with D3(BJ) added, in 192 to 624 relaxations from random starts, short hot dynamics, ligands placed anew and hops of anions. Only forms in which every ligand is whole and bonded to the reacting atom, and no other metal atom has moved by over 1.6 Å, were counted. Those counts include a deeper search, from new starts and with more moves of anions, for the surface with 2 tfac on its Ga atom and 2 Cl fewer. More starts were then made from these states' forms and their relatives' (with other ligands, or more or fewer, on this slab or a like one), and most were first relaxed and ranked with a second learned potential. Such a start led DFT to the given form of [the surface with 2 tfac on its Ga atom and 2 Cl fewer]. This record's counts and times leave out that ranking, and the starts that weren't kept. Molecules' shapes and spins were searched with the learned potential OrbMol-v2. DFT relaxed the lowest one or few of each, and its own lowest is given. A lower form may exist."}, "known_errors": ["This sort missed our check against the temperatures at which chlorosilanes and TiCl₄ begin to etch fluoride powders, which tests only an order. Over 17 cases, the energy of an atom's whole removal from one flat face in r²SCAN+rVV10 put 28 of 38 like pairs (74%) in the measured order, where the mark was 75% and chance gives 50%. Those cases rest on seven slabs, and no other ligand or sort of surface was tested.", "A search with twice the effort and another seed led DFT to a form of one of the changed surfaces over 0.1 eV lower in 11 of 46 repeated cases (by up to 1.33 eV). Those repeats were made without any deeper search. On halides, slabs with 1.5 to 2.1 times the atoms changed 12 cases' energies by 0.076 eV on average (2.1% of their mean size), and by at most 0.22. VASP, on the same structures and where it found the same total moments, changed 26 cases' energies by 0.035 eV on average (1.3% of their mean size), and by at most 0.18. A finer k-mesh changed 24 cases' energies by 0.007 eV on average (0.2% of their mean size), and by at most 0.08.", "With two or more ligands on the atom, one search alone can miss a far lower form. ", "Molecules and crystals passed our check of the changes between like cases, against measured or tabulated enthalpies, which include the vibrations that these energies lack. r²SCAN+rVV10's mean errors, with their shares of the enthalpies' mean size, were 0.17 eV (5%) for 19 sublimations of halides, 0.10 eV (9%) for 13 gaseous dimers and adducts, 0.31 eV (33%) for 9 gas reactions that each exchange two to four F for Cl (half of it from InF₃ alone) and 0.33 eV (35%) for 4 reactions that form gaseous acetylacetonates. In the first two groups its values mostly lie above the enthalpies. On r²SCAN+rVV10's structures the four shares were 4, 8, 50 and 52% in HSE06-D3(BJ); 11, 10, 39 and 46% in rev-vdW-DF2; 43, 42, 41 and 53% in RPBE; 4, 5, 35 and 24% in ωB97M-V.", "Energies are electronic ones, extrapolated to no smearing, with no zero-point, thermal or entropy terms and no spin–orbit coupling. They hold for this slab and coverage, and the slab's size wasn't varied for this case.", "These are differences between minima. No barrier was calculated, nor any decomposition of the ligands, and each gas is the one written molecule, though some would condense or form larger ones."], "doubts": ["The slab is undoped, so the field of the crystal's spontaneous polarisation isn't screened by carriers."], "values": [{"quantity": "energy to take up the last ligand from its acid", "definition": "[the surface with 1 tfac on its Ga atom and 1 Cl fewer] + Htfac → [the surface with 2 tfac on its Ga atom and 2 Cl fewer] + HCl", "eV": {"r²SCAN+rVV10": 2.1, "HSE06-D3(BJ)": 2.16, "rev-vdW-DF2": 1.86, "RPBE": 2.32, "ωB97M-V": 1.93}, "agreement": "The 4 methods with dispersion agree on the sign, and span 0.30 eV, or 14% of r²SCAN+rVV10's value. RPBE, without dispersion, has the same sign as r²SCAN+rVV10."}], "notes": ["With 1 tfac, 1 of the surface's own Cl has gone to a new site, and that state's energy includes this, on which the methods can differ much.", "In the search for the surface with 2 tfac on its Ga atom and 2 Cl fewer, the learned potential met a form 1.59 eV below the given one, in which a ligand broke up or bonded to another atom than a metal's, and which DFT didn't calculate. That form was passed over, so the state may be metastable.", "With 2 tfac, 2 of the surface's own Cl have gone to new sites, and that state's energy includes this, on which the methods can differ much.", "With 2 tfac, a ligand is mainly bonded to a neighbouring Ga atom."], "states": {"about": "All of these are r²SCAN+rVV10's, unless a key names another method. An atom's number is its place in the cell, and a bonded neighbour is any atom within about 1.3 times the sum of the covalent radii. A slab's gap and edges are those of the whole thin slab at its k-points, surface states and underside included, so they aren't the material's own. Those points omit Γ, so they can overstate even the slab's gap, and serve only to compare states. The dipole is the whole cell's, and is positive where its positive end is on top. Numbers differ from state to state. Positions are those of the reacting atom, its ligands and their bonded neighbours, or of the atoms around a vacancy, with the vacuum along +z.", "each": [{"state": "the starting surface", "formula": "Ga₄₈N₄₈H₉Cl₉", "bonded_neighbours_Å": {"Ga90": "N74 1.95, N78 1.97, N81 1.98, Cl111 2.58, Cl107 2.64"}, "bonds_that_tie_it_to_the_surface_Å": {"Ga90": [1.95, 1.97, 1.98, 2.58, 2.64]}, "bader_charges_e": {"Ga90": 1.68}, "gap_eV": {"r²SCAN+rVV10": 3.03, "HSE06-D3(BJ)": 3.75}, "band_edges_from_the_vacuum_eV": {"r²SCAN+rVV10": {"highest_filled": -7.92, "lowest_empty": -4.89}, "HSE06-D3(BJ)": {"highest_filled": -8.5, "lowest_empty": -4.75}}, "dipole_e_Å": -2.03, "positions_Å": "N74 3.71 -0.10 14.73; N78 3.63 3.10 14.79; N81 6.39 1.68 14.70; Ga90 4.57 1.50 15.44; Cl107 2.76 0.96 17.29; Cl111 6.00 0.35 17.26"}, {"state": "the surface with 1 tfac on its Ga atom and 1 Cl fewer", "formula": "Ga₄₈C₅H₁₃N₄₈O₂Cl₈F₃", "other_starts_relaxed_by_dft_lie_higher_by_eV": [0.0, 0.0, 0.03], "bonded_neighbours_Å": {"Ga90": "O123 1.91, N81 1.95, N74 1.95, N78 1.97"}, "bonds_that_tie_it_to_the_surface_Å": {"Ga90": [1.95, 1.95, 1.97]}, "ligands'_bonds_to_metal_atoms_Å": ["tfac: O114–Ga91 1.88, O123–Ga90 1.91"], "rise_from_its_starting_place_Å": 0.01, "bader_charges_e": {"Ga90": 1.77, "O114": -1.26, "O123": -1.28, "sum over the ligands": -0.71}, "gap_eV": {"r²SCAN+rVV10": 2.39, "HSE06-D3(BJ)": 3.11}, "dipole_e_Å": -1.76}, {"state": "the surface with 2 tfac on its Ga atom and 2 Cl fewer", "formula": "Ga₄₈C₁₀H₁₇N₄₈O₄Cl₇F₆", "other_starts_relaxed_by_dft_lie_higher_by_eV": [0.65, 0.66, 0.68, 0.87, 0.87, 0.88, 0.93], "bonded_neighbours_Å": {"Ga90": "N78 1.94, N81 1.97, N74 1.99, O136 2.07"}, "bonds_that_tie_it_to_the_surface_Å": {"Ga90": [1.94, 1.97, 1.99]}, "ligands'_bonds_to_metal_atoms_Å": ["tfac: O122–Ga87 2.01, O122–Ga90 2.50", "tfac: O136–Ga90 2.07, O136–Ga91 2.08"], "rise_from_its_starting_place_Å": 0.03, "bader_charges_e": {"Ga90": 1.73, "O113": -1.12, "O122": -1.26, "O127": -1.14, "O136": -1.25, "sum over the ligands": -1.36}, "gap_eV": {"r²SCAN+rVV10": 1.44, "HSE06-D3(BJ)": 2.25}, "band_edges_from_the_vacuum_eV": {"r²SCAN+rVV10": {"highest_filled": -7.62, "lowest_empty": -6.18}, "HSE06-D3(BJ)": {"highest_filled": -8.31, "lowest_empty": -6.06}}, "dipole_e_Å": -2.77, "positions_Å": "N74 3.74 0.00 14.84; N78 3.56 3.21 14.70; N81 6.38 1.60 14.80; Ga87 1.88 0.12 15.43; Ga90 4.53 1.72 15.47; Ga91 4.58 4.68 15.46; O113 2.07 1.34 21.12; C114 1.94 2.31 20.40; C115 1.42 3.64 21.02; F116 2.16 4.69 20.62; F117 0.16 3.86 20.58; F118 1.41 3.61 22.34; C119 2.14 2.38 18.97; C120 2.30 1.28 18.20; C121 2.36 -0.10 18.75; O122 2.47 1.41 16.85; H123 2.14 3.36 18.52; H124 1.53 -0.30 19.43; H125 3.27 -0.25 19.34; H126 2.35 -0.84 17.95; O127 5.10 3.36 21.18; C128 5.01 4.30 20.41; C129 5.06 5.74 20.99; F130 6.32 6.20 20.87; F131 4.72 5.77 22.27; F132 4.27 6.59 20.31; C133 4.89 4.26 18.97; C134 4.97 3.13 18.24; C135 5.23 1.78 18.80; O136 4.85 3.20 16.88; H137 4.73 5.20 18.48; H138 6.29 1.68 19.03; H139 4.69 1.63 19.72; H140 4.99 0.99 18.08"}, {"state": "Htfac", "formula": "C₅H₅O₂F₃", "bonded_neighbours_Å": {"H1": "O11 1.02"}, "bader_charges_e": {"H1": 0.65, "O11": -1.19}}, {"state": "HCl", "formula": "HCl", "bonded_neighbours_Å": {"H1": "Cl2 1.28"}, "bader_charges_e": {"H1": 0.29, "Cl2": -0.29}}]}, "run_times": ["r²SCAN+rVV10 relaxation in our DFT code, with the learned potential PET-MAD choosing the steps, 13 runs (114 to 140 atoms): 95 to 277 s each on 16 vCPUs (AMD EPYC, AMD EPYC 9755, Intel Xeon).", "r²SCAN+rVV10 single point in our DFT code, with a search for lower electronic states, 13 runs (114 to 140 atoms): 176 to 678 s each on 16 vCPUs (AMD EPYC, AMD EPYC 9755, Intel Xeon).", "search for low forms with the learned potential PET-MAD and D3(BJ), 4 runs (114 to 140 atoms): 2,286 to 4,350 s each on 16 vCPUs (AMD EPYC, Intel Xeon).", "rev-vdW-DF2 single point in our DFT code, with a search for lower electronic states, 3 runs (114 to 140 atoms): 143 to 483 s each on 16 vCPUs (AMD EPYC, AMD EPYC 9755, Intel Xeon).", "RPBE single point in our DFT code, with a search for lower electronic states, 3 runs (114 to 140 atoms): 119 to 491 s each on 16 vCPUs (AMD EPYC, AMD EPYC 9755).", "HSE06-D3(BJ) single point in our DFT code, with a search for lower electronic states, 3 runs (114 to 140 atoms): 27 to 40 s each on one H100.", "ωB97M-V single point in our DFT code, with a search for lower electronic states, 3 runs (114 to 140 atoms): 77 to 94 s each on one H100.", "search for a molecule's low forms with the learned potential OrbMol-v2, 2 runs (2 to 15 atoms): 9 to 101 s each on 8 vCPUs (AMD EPYC).", "r²SCAN+rVV10 relaxation of a molecule in our DFT code, with the learned potential OrbMol-v2 choosing the steps, 2 runs (2 to 15 atoms): 13 to 47 s each on 16 vCPUs (AMD EPYC).", "r²SCAN+rVV10 single point of a molecule in our DFT code, with a search for lower electronic states (15 atoms): 43 s on 16 vCPUs (AMD EPYC).", "rev-vdW-DF2 single point of a molecule in our DFT code, with a search for lower electronic states (15 atoms): 20 s on 16 vCPUs (AMD EPYC).", "RPBE single point of a molecule in our DFT code, with a search for lower electronic states (15 atoms): 10 s on 16 vCPUs (AMD EPYC).", "HSE06-D3(BJ) single point of a molecule in our DFT code, with a search for lower electronic states (15 atoms): 19 s on one H200.", "ωB97M-V single point of a molecule in our DFT code, with a search for lower electronic states (15 atoms): 22 s on one H200.", "r²SCAN+rVV10 single point of a molecule in our DFT code, with a search for lower electronic states (2 atoms): 37 s on 8 vCPUs (AMD EPYC).", "rev-vdW-DF2 single point of a molecule in our DFT code, with a search for lower electronic states (2 atoms): 21 s on 8 vCPUs (AMD EPYC).", "RPBE single point of a molecule in our DFT code, with a search for lower electronic states (2 atoms): 9 s on 8 vCPUs (AMD EPYC).", "HSE06-D3(BJ) single point of a molecule in our DFT code, with a search for lower electronic states (2 atoms): 17 s on 8 vCPUs (AMD EPYC).", "ωB97M-V single point of a molecule in our DFT code, with a search for lower electronic states (2 atoms): 60 s on 8 vCPUs (AMD EPYC)."]}